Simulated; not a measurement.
{"material": "amorphous Si₆₇N₂₃H₁₀ at 2.348 g/cm³", "family": "covalent amorphous films", "design": {"base": "Si", "second": "N", "second_percent": 23, "third": "H", "third_percent": 10, "fourth": null, "fourth_percent": 0, "packing": 94}, "nominal_atomic_percent": {"H": 10.0, "N": 23.0, "Si": 67.0}, "method": "One cell of this glass, which learned potentials quenched from the melt and DFT then relaxed. One cell's values scatter about the glass's. Springs hindered gas molecules from forming while it was hot, and where there is Si they also hinder any O from bonding to C or H. The density is an input. So fast a quench leaves far more dangling bonds than a real film has, and the composition may really crystallise or unmix. VASP then calculated the cells in r²SCAN+rVV10 at one k-point, without spin. A cell counts as relaxed if no force is over 0.15 eV/Å. A learned potential proposes how the ions follow a strain or a field, and directions in which it slides are pinned. That can leave one cell's modulus a fifth too high. The moduli are Voigt's averages, an upper bound. Neighbours are counted within 0.4 Å of the sum of their covalent radii but not across four-membered rings, and their means are over the atoms other than hydrogen. The mean bond length averages each kind of bond's median, and leaves out bonds to hydrogen. The formation energy is from the elements' crystals and molecules, whose runs had their own cutoff and k-meshes, with no correction. The electrons' responses are plain r²SCAN's. The spectrum is of independent electrons on a finer mesh, with the empty bands raised by HSE06's shift. The index is at 633 nm, from ε∞ in a finite field, with that spectrum's dispersion. A defect's absorption can pull a cell's index below √ε∞.", "check_against_measurements": {"summary": "Against measurements on deposited films, at their measured densities, this method's mean error, and its root-mean-square error in a change, were: Young's modulus 15% high and 31% (9 cases, and 4 with no value); index 31% high and 76% (10 cases, and 7 with no value); dielectric constant κ 4% low and 23% (13 cases, and 1 with no value). Over amorphous materials of all sorts, they were 1% high and 2% for 50 bond lengths, and 1% high and 13% for 53 coordination numbers. The index did no better than predicting no change. No formation energy or thermal conductivity was compared.", "properties": {"Young's modulus": {"bar": "missed, with an error in a change of 31%, against a bar of 22% and 143% for predicting no change", "least_change_taken_as_resolved": "37%"}, "dielectric constant κ": {"bar": "missed, with an error in a change of 23%, against a bar of 15% and 40% for predicting no change", "least_change_taken_as_resolved": "27%"}, "mean bond length": {"bar": "missed, with an error in a change of 2.7% among films, against a bar of 2% and 22% for predicting no change", "least_change_taken_as_resolved": "4%"}, "mean coordination number": {"bar": "missed, with an error in a change of 13% (15% among films), against a bar of 10% and 69% for predicting no change", "least_change_taken_as_resolved": "17%"}}, "failed": {"refractive index": "an error in a change of 76%, against a bar of 3.5% and 18% for predicting no change"}}, "atoms_in_the_cell": {"H": 11, "N": 25, "Si": 73}, "density_g_per_cm3": 2.348, "youngs_modulus_gpa": 132.022, "mean_coordination": 3.684, "mean_bond_length_angstrom": 2.108, "formation_energy_ev_per_atom": -0.233, "pressure_gpa": -2.569, "bulk_modulus_gpa": 78.082, "shear_modulus_gpa": 54.187, "failures": [], "structure_from_the_learned_potential": {"cubic_cell_side_angstrom": 11.948, "positions_angstrom": {"H": [[10.24, 8.199, 11.182], [3.208, 4.267, 5.173], [1.468, 5.501, 1.045], [2.857, 7.135, 0.14], [5.782, 6.729, 11.631], [4.394, 6.752, 1.723], [5.992, 8.194, 1.473], [7.291, 4.853, 4.309], [7.366, 8.77, 11.531], [11.404, 6.727, 0.494], [2.834, 7.998, 2.381]], "N": [[11.431, 5.371, 2.744], [6.799, 2.41, 0.905], [11.715, 1.472, 11.716], [4.916, 5.96, 4.275], [11.348, 4.03, 0.297], [11.858, 2.554, 2.503], [9.373, 6.986, 2.058], [3.737, 3.649, 2.875], [9.13, 2.306, 11.447], [11.464, 10.093, 4.355], [7.382, 7.457, 4.117], [4.701, 4.546, 0.435], [11.576, 0.973, 4.894], [4.501, 2.145, 0.063], [2.126, 1.929, 4.49], [10.911, 3.472, 9.554], [6.133, 5.579, 6.999], [1.95, 5.916, 3.748], [6.809, 5.782, 1.931], [0.021, 3.787, 4.943], [1.962, 11.252, 5.364], [2.081, 8.529, 4.787], [1.994, 3.032, 0.674], [9.125, 4.056, 1.786], [0.221, 8.107, 2.607]], "Si": [[9.233, 9.405, 8.774], [6.671, 9.313, 0.787], [10.093, 11.078, 1.561], [1.283, 10.839, 11.333], [11.101, 11.785, 11.407], [1.552, 9.684, 7.999], [9.842, 1.453, 5.082], [1.083, 4.423, 0.106], [4.895, 6.43, 6.016], [2.504, 7.122, 10.644], [8.761, 8.098, 3.269], [7.739, 7.608, 9.289], [11.401, 6.934, 5.854], [3.459, 5.04, 3.934], [10.779, 2.812, 11.143], [4.479, 1.916, 6.408], [0.476, 2.298, 4.145], [0.802, 1.778, 1.159], [3.581, 11.007, 8.311], [9.121, 0.984, 2.814], [2.902, 6.268, 7.192], [9.846, 11.672, 9.345], [8.31, 1.717, 9.963], [5.065, 10.41, 9.984], [10.858, 8.059, 9.816], [3.612, 3.377, 1.137], [10.645, 3.514, 6.123], [5.634, 8.538, 8.741], [1.063, 1.111, 7.959], [3.898, 3.18, 8.37], [3.681, 10.767, 2.489], [8.46, 5.656, 1.322], [5.919, 0.254, 7.257], [10.641, 5.406, 9.487], [5.617, 1.068, 1.009], [9.919, 5.56, 7.138], [5.404, 6.046, 0.932], [3.061, 9.966, 4.803], [0.311, 5.357, 4.258], [8.498, 2.533, 1.135], [5.014, 0.591, 3.183], [8.113, 10.123, 2.328], [11.125, 6.869, 1.928], [7.215, 11.806, 3.723], [5.502, 4.88, 8.496], [2.401, 0.917, 5.956], [10.895, 3.956, 1.953], [1.116, 8.863, 10.111], [2.328, 0.397, 9.79], [10.366, 8.833, 4.907], [0.163, 11.321, 5.373], [3.761, 2.369, 4.111], [1.58, 11.413, 1.678], [11.66, 11.206, 7.698], [1.116, 5.391, 9.993], [5.048, 8.859, 6.343], [6.579, 5.973, 3.66], [8.858, 9.747, 6.432], [11.802, 3.054, 8.107], [1.519, 7.956, 6.382], [1.874, 4.348, 8.081], [7.198, 3.97, 9.871], [5.853, 3.382, 11.758], [4.182, 6.769, 9.122], [1.794, 7.626, 3.346], [11.852, 9.909, 2.659], [8.004, 11.9, 5.955], [8.548, 5.769, 10.745], [4.176, 1.681, 10.244], [7.204, 8.237, 5.702], [6.202, 0.524, 9.616], [7.659, 6.496, 7.206], [4.979, 10.778, 0.369]]}}, "structure_relaxed_by_dft": {"cubic_cell_side_angstrom": 11.948, "positions_angstrom": {"H": [[10.226, 8.321, 11.18], [3.211, 4.259, 5.163], [1.512, 5.489, 1.031], [2.838, 7.083, 0.134], [5.739, 6.761, 11.629], [4.371, 6.759, 1.753], [5.924, 8.213, 1.515], [7.314, 4.824, 4.284], [7.376, 8.705, 11.554], [11.441, 6.751, 0.462], [2.867, 8.018, 2.363]], "N": [[11.449, 5.39, 2.731], [6.801, 2.426, 0.913], [11.696, 1.482, 11.711], [4.941, 5.951, 4.288], [11.357, 4.033, 0.305], [11.859, 2.553, 2.501], [9.394, 7.002, 2.033], [3.728, 3.641, 2.874], [9.123, 2.331, 11.466], [11.468, 10.1, 4.341], [7.412, 7.449, 4.114], [4.696, 4.558, 0.449], [11.563, 0.972, 4.911], [4.504, 2.158, 0.045], [2.116, 1.927, 4.491], [10.884, 3.478, 9.547], [6.132, 5.594, 7.014], [1.96, 5.93, 3.739], [6.809, 5.808, 1.916], [0.018, 3.796, 4.932], [1.971, 11.245, 5.381], [2.09, 8.521, 4.783], [1.99, 3.018, 0.667], [9.128, 4.076, 1.785], [0.242, 8.121, 2.584]], "Si": [[9.265, 9.398, 8.755], [6.671, 9.268, 0.793], [10.075, 11.072, 1.543], [1.254, 10.852, 11.285], [11.068, 11.796, 11.402], [1.583, 9.678, 7.977], [9.833, 1.469, 5.095], [1.084, 4.421, 0.093], [4.887, 6.42, 6.022], [2.481, 7.087, 10.637], [8.789, 8.099, 3.262], [7.776, 7.588, 9.284], [11.413, 6.933, 5.842], [3.467, 5.052, 3.927], [10.769, 2.836, 11.142], [4.474, 1.933, 6.411], [0.466, 2.299, 4.149], [0.795, 1.775, 1.15], [3.619, 10.961, 8.384], [9.111, 0.983, 2.826], [2.903, 6.234, 7.195], [9.84, 11.667, 9.324], [8.286, 1.756, 9.988], [5.1, 10.348, 10.043], [10.862, 8.058, 9.831], [3.604, 3.381, 1.134], [10.635, 3.555, 6.112], [5.65, 8.476, 8.804], [1.033, 1.12, 7.958], [3.891, 3.178, 8.369], [3.677, 10.809, 2.526], [8.46, 5.679, 1.295], [5.878, 0.265, 7.316], [10.646, 5.438, 9.488], [5.622, 1.108, 1.027], [9.927, 5.589, 7.133], [5.383, 6.069, 0.938], [3.061, 9.956, 4.811], [0.322, 5.368, 4.25], [8.503, 2.55, 1.153], [5.011, 0.631, 3.19], [8.105, 10.097, 2.318], [11.144, 6.883, 1.9], [7.202, 11.786, 3.687], [5.492, 4.872, 8.506], [2.387, 0.93, 5.951], [10.899, 3.967, 1.959], [1.128, 8.858, 10.093], [2.304, 0.423, 9.779], [10.385, 8.815, 4.888], [0.15, 11.314, 5.388], [3.76, 2.391, 4.135], [1.574, 11.401, 1.649], [11.675, 11.167, 7.704], [1.109, 5.354, 9.968], [5.062, 8.819, 6.35], [6.603, 5.965, 3.658], [8.887, 9.716, 6.42], [11.754, 3.04, 8.099], [1.538, 7.939, 6.384], [1.85, 4.303, 8.045], [7.166, 3.986, 9.886], [5.848, 3.406, 11.759], [4.17, 6.735, 9.146], [1.813, 7.637, 3.322], [11.851, 9.915, 2.641], [7.984, 11.838, 5.923], [8.545, 5.772, 10.738], [4.168, 1.662, 10.229], [7.231, 8.231, 5.703], [6.203, 0.495, 9.681], [7.679, 6.493, 7.203], [5.016, 10.796, 0.423]]}}, "run_times": ["melt and quenches on learned NEPs in LAMMPS, and an anneal on PET-MAD-S 1.6, 6 runs (109 atoms): 3,534 to 7,419 s each on 4 vCPUs (AMD EPYC, Intel Xeon).", "r²SCAN+rVV10 relaxation in VASP, 6 runs (109 atoms): 566 to 954 s each on 16 vCPUs (AMD EPYC).", "r²SCAN response to a field in VASP, 2 runs (109 atoms): 1,750 to 3,063 s each on 16 vCPUs (AMD EPYC).", "r²SCAN+rVV10 force constants in VASP, 2 runs (109 atoms): 749 to 832 s each on 16 vCPUs (AMD EPYC).", "r²SCAN+rVV10 elastic constants in VASP, 6 runs (109 atoms): 815 to 1,446 s each on 16 vCPUs (AMD EPYC).", "HSE06 levels in VASP, 4 runs (109 atoms): 96 to 132 s each on 16 vCPUs (AMD EPYC).", "r²SCAN optical spectrum in VASP, 4 runs (109 atoms): 352 to 439 s each on 16 vCPUs (AMD EPYC, Intel Xeon).", "r²SCAN response to a field in VASP, with no result, 2 runs: 56 to 5,016 s each on 16 vCPUs (Intel Xeon)."]}